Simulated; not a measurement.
{"material": "amorphous Si₉₁Sr₉ oxynitride with 67% N", "nominal_atomic_percent": {"N": 39.44, "O": 19.42, "Si": 37.44, "Sr": 3.7}, "how_its_cells_were_made": "The learned potential PET-MAD-S 1.6 cooled 6 melts of about 101 atoms (starting temperature 3900 to 4300 K) at 86 to 95 K/ps, with its pressure corrected to DFT's, to 45% of their starting temperature, and then to 300 K in a few ps. VASP, in r²SCAN+rVV10 without spin, then relaxed each glass's atoms and volume at 0 K. Springs kept the hot anions from pairing. So fast a quench leaves more disorder than a real glass has, and the composition may really crystallise or unmix.", "cell": "Number 3 of 6. One cell's values scatter about the glass's.", "atoms_in_the_cell": {"N": 40, "O": 19, "Si": 38, "Sr": 3}, "structure": {"method": "A learned potential's quench, last relaxed in r²SCAN+rVV10 by our DFT code.", "cubic_cell_side_angstrom": 10.415, "positions_angstrom": {"N": [[1.15, 10.12, 9.84], [2.84, 6.47, 6.82], [3.18, 6.19, 1.89], [6.17, 3.26, 7.11], [4.35, 8.43, 5.81], [6.52, 8.45, 4.38], [2.69, 8.72, 0.92], [4.88, 10.22, 1.47], [1.97, 0.81, 5.04], [8.83, 9.83, 5.16], [0.1, 0.53, 7.11], [5.47, 4.64, 0.79], [9.22, 4.76, 4.13], [4.56, 0.4, 4.15], [7.24, 0.83, 0.35], [3.27, 2.82, 3.44], [7.78, 6.25, 0.61], [9.73, 1.67, 9.89], [0.91, 8.81, 5.98], [4.41, 8.01, 8.48], [2.83, 10.11, 7.54], [8.29, 7.1, 5.31], [7.95, 3.78, 9.57], [3.78, 0.79, 9.9], [6.03, 3.81, 3.84], [3.85, 2.83, 5.83], [5.31, 2.16, 1.71], [8.68, 2.31, 4.6], [3.87, 5.49, 4.5], [9.68, 5.84, 9.03], [10.32, 5.21, 1.34], [1.91, 1.06, 1.52], [1.5, 7.47, 8.86], [9.71, 10.37, 1.69], [10.24, 7.83, 0.52], [7.15, 0.56, 3.14], [0.2, 6.2, 6.45], [5.8, 6.03, 6.14], [6.31, 5.77, 8.68], [7.74, 8.8, 1.7]], "O": [[7.86, 1.37, 8.08], [6.74, 8.22, 7.23], [3.46, 5.63, 9.56], [5.9, 2.18, 9.42], [10.04, 3.26, 7.75], [3.99, 8.36, 3.24], [8.29, 4.96, 6.89], [9.61, 8.11, 3.25], [0.61, 2.97, 2.58], [5.35, 0.26, 7.59], [1.34, 4.95, 3.71], [6.8, 8.35, 9.69], [1.94, 7.22, 4.29], [9.47, 8.36, 7.77], [1.69, 1.95, 8.54], [7.74, 3.55, 2.15], [5.35, 7.42, 1.16], [6.7, 0.95, 5.75], [2.79, 3.71, 0.91]], "Si": [[5.45, 1.16, 0.25], [3.74, 5.04, 0.71], [9.77, 9.47, 6.57], [9.42, 8.66, 1.7], [3.9, 7.77, 1.73], [4.37, 9.38, 7.34], [1.5, 7.19, 5.88], [4.21, 6.57, 5.79], [9.05, 4.4, 8.41], [3.07, 6.89, 8.49], [0.02, 4.55, 2.79], [7.92, 0.13, 1.68], [6.07, 7.51, 8.54], [5.47, 0.82, 2.75], [0.33, 0.77, 0.56], [9.2, 5.74, 5.56], [4.92, 9.13, 4.36], [9.52, 6.18, 0.35], [1.29, 8.46, 10.26], [7.82, 1.98, 9.63], [10.39, 7.01, 8.05], [3.42, 1.61, 4.73], [7.89, 0.86, 4.7], [2.43, 0.51, 8.96], [6.44, 1.57, 7.23], [6.89, 7.71, 0.76], [1.62, 10.35, 6.39], [6.85, 5.04, 10.17], [6.51, 4.83, 7.19], [2.21, 2.68, 2.11], [3.26, 10.41, 0.92], [7.87, 3.56, 3.84], [6.07, 3.61, 2.09], [2.6, 5.91, 3.48], [0.02, 1.75, 8.35], [8.29, 8.44, 4.25], [4.39, 3.81, 4.52], [6.7, 7.45, 5.79]], "Sr": [[3.93, 3.21, 8.32], [0.57, 2.9, 5.29], [1.36, 9.52, 3.43]]}}, "density": {"method": "The volume that VASP's r²SCAN+rVV10 gave after the learned potential's quench.", "known_error": "It was 4% from the measured density (root mean square) in 45 oxide glasses and dense films.", "g_per_cm3": 3.23}, "thermal_conductivity": {"method": "Calculated by the harmonic theory of Allen and Feldman, in r²SCAN+rVV10 without spin, by our plane-wave PAW DFT code. That relaxed the cell's atoms again at its volume, to 0.003 eV/Å, and found its force constants by perturbation theory, at 500 eV and Γ. They were interpolated to 4×4×4 wavevectors, with the long-ranged forces of the Born charges. A mode's diffusivity sums its couplings to the others by the heat flux, and we gave that sum's delta function a Gaussian's standard deviation of 1.7 meV, which is four spacings of the lower half of the modes. The modes have Bose–Einstein statistics, and the structure is frozen at every temperature. Anharmonicity, the long free paths of sound waves, any electrons' heat and a film's interfaces are left out.", "known_error": "It usually reads low, and it failed its check on films. For about 55 bulk oxide glasses at room temperature, it gave a median 0.8 of the measured value, and 0.65 to 1.1 for eight in ten. About a quarter of those were measured as diffusivities, which we multiplied by our own heat capacities. For 19 oxide and nitride films the median was 0.8 too, but that range was 0.5 to 1.6, and it predicted the changes between one laboratory's films no better than assuming none. In–Zn and In–Ga–Zn oxides read 0.45 to 0.75, and no oxide of Hf or Zr could be checked. Other temperatures are nearly unchecked, and the cold values can be much lower still, as Si₃N₄'s was at 100 K.", "at_300_k_w_per_m_k": 1.22, "along_x_y_and_z_at_300_k_w_per_m_k": [1.22, 1.21, 1.22], "by_temperature_w_per_m_k": {"100 K": 0.434, "150 K": 0.714, "200 K": 0.931, "250 K": 1.09, "300 K": 1.22, "400 K": 1.38, "500 K": 1.48, "600 K": 1.55}}, "dielectric_response": {"method": "Perturbation theory in r²SCAN+rVV10 by our DFT code, on a shifted 2×2×2 mesh, with the ions' part from the harmonic modes at Γ. One soft mode can dominate that part in a cell.", "known_error": "These weren't themselves checked against measurements. In 356 oxide cells both constants were a median 2% above those of a method in VASP, whose static constant erred by about 25% against measured oxides. That one was 1.6 to 1.8 times too high for five of nine films with much La or Zr, and only 0.4 to 0.6 of the four highest measured constants, those of Nb₂O₅, SrTa₂O₆, LaLuO₃ and a bismuth borate.", "electronic_dielectric_constant": 3.69, "static_dielectric_constant": 8.63, "mean_born_charges_e": {"N": -2.37, "O": -2.02, "Si": 3.31, "Sr": 2.56}}, "run_times": ["r²SCAN+rVV10 relaxation, perturbation theory with a field and Allen–Feldman sums in our DFT code (100 atoms): 238 s on 16 vCPUs (AMD EPYC)."]}